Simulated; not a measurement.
{"formula": "RbTlZn2Cl6", "space_group": "C2/c", "property": "relaxed structure and formation energy", "method": {"name": "r²SCAN+rVV10", "program": "our DFT code"}, "notes": ["The values with spin–orbit coupling rest on a further run, with no atom moved. All the others leave it out. In our tests on six compounds, our DFT code and VASP differed by 0.01 eV per atom on average in the coupling's effect on the formation energy.", "The hull is built from a list of measured and predicted phases of these elements, in the same method. Most of those were relaxed by a learned potential and then loosely by DFT, which in a few left the potential's cell as it was.", "Without spin–orbit coupling, which lowers free atoms of Tl, Pb, Bi and Po, the cohesive energy is too high.", "A label such as Cl1 counts that element's sites, in the structure's order.", "The formation energy is relative to bcc Rb, hcp Tl, hcp Zn and Cl₂ molecules.", "Our list of phases has no other structure of this formula, so none was compared.", "Without spin–orbit coupling, the gap in r²SCAN+rVV10 of a halide of Tl or Pb is typically about 10% too narrow.", "With spin–orbit coupling a gap in r²SCAN+rVV10 is usually too narrow, so it needn't be nearer the real one than the gap without."], "caution": "Some of these results are doubtful; see the notes after them.", "values": {"formation_energy_eV_per_atom": -1.588, "energy_above_hull_meV_per_atom": 5, "cohesive_energy_eV_per_atom": 3.03, "band_gap_eV": 4.9, "gap_is_direct": false, "least_direct_gap_eV": 4.93, "density_g_per_cm3": 4.05, "volume_Å3_per_atom": 25.94, "magnetic_order": "none", "formation_energy_with_spin_orbit_eV_per_atom": -1.569, "band_gap_with_spin_orbit_eV": 4.51, "least_direct_gap_with_spin_orbit_eV": 4.54, "dimensions_of_bonding": 3, "is_polar": false, "nearest_neighbours_Å": {"Zn–Cl": 2.23, "Rb–Cl": 3.34, "Tl–Cl": 3.34}, "neighbours": {"Rb": "10 Cl at 3.34 to 3.65 Å", "Tl": "10 Cl at 3.34 to 3.68 Å", "Zn": "4 Cl (2 at 2.23, 1 at 2.31 and 1 at 2.33 Å) [ZnCl₄ tetrahedron, angles 101 to 131°]", "Cl1": "1 Zn at 2.23 Å, 1 Tl at 3.34 Å and 3 Rb (1 at 3.38, 1 at 3.39 and 1 at 3.53 Å)", "Cl2": "1 Zn at 2.23 Å, 1 Rb at 3.34 Å and 3 Tl (1 at 3.36, 1 at 3.40 and 1 at 3.43 Å)", "Cl3": "2 Zn at 2.31 and 2.33 Å (100° apart), 1 Rb at 3.65 Å and 1 Tl at 3.68 Å"}, "shortest_distances_of_other_pairs_Å": {"Zn–Zn": 3.56}, "lowest_mixture_of_other_formulas": [{"formula": "RbTlZnCl4", "space_group": "P2_1/m", "share_of_atoms": 0.7, "formation_energy_eV_per_atom": -1.666, "structure_is_from": "our own calculations"}, {"formula": "ZnCl2", "space_group": "P4_2/nmc", "share_of_atoms": 0.3, "formation_energy_eV_per_atom": -1.424, "structure_is_from": "the Materials Project"}], "energy_above_that_mixture_meV_per_atom": 5}, "structure": {"cell": {"a": 14.647, "b": 11.992, "c": 5.907, "beta": 89.73}, "sites": [["Rb", "4e", 0, 0.1209, 0.25], ["Tl", "4e", 0, 0.6168, 0.25], ["Zn", "8f", 0.2501, 0.4172, 0.3593], ["Cl", "8f", 0.1118, 0.1401, 0.7493], ["Cl", "8f", 0.111, 0.3645, 0.2526], ["Cl", "8f", 0.251, 0.3961, 0.7488]], "relaxed_in": "r²SCAN+rVV10", "before_relaxation": {"source": "a calculated one from the Alexandria database", "space_group": "C2/c", "cell": {"a": 13.926, "b": 14.075, "c": 6.83, "beta": 97.23}, "sites": [["Rb", "4e", 0, 0.1054, 0.25], ["Tl", "4e", 0, 0.693, 0.25], ["Zn", "8f", 0.2164, 0.4157, 0.2733], ["Cl", "8f", 0.121, 0.0978, 0.7001], ["Cl", "8f", 0.1333, 0.2873, 0.1577], ["Cl", "8f", 0.1656, 0.4488, 0.5855]]}}, "notes_on_the_results": {"notes": ["DFT reaches this structure both by itself and after a learned potential has taken the relaxation's first steps. No distortion of lower symmetry was looked for, except any that an order of spins or orbitals brings, so the crystal may be unstable against one.", "The crystal's relaxation moved far from the starting structure.", "Through its 10 Cl, Tl shares faces with 2 Tl, edges with 2 Tl and 4 Zn, and corners with 4 Zn. Through its 4 Cl, Zn shares edges with 2 Tl, and corners with 2 Tl and 2 Zn (Zn–Cl–Zn 100°). That count leaves out Rb.", "No moments survive from a start with parallel spins.", "The band gap is indirect, from a point near k = (0.39, 0.3, −0.45) to Γ. The least direct gap lies at a point near k = (0, 0.44, 0.4). Here k is in the reciprocal axes of the conventional cell."], "on_the_method": {"known_error": "On compounds with a large volume per atom in our tests, it missed measured formation enthalpies by 0.06 eV per atom and volumes by 1.7% on average. Its competing phases and elements may have used any of our builds. Put on one zero, their energies agreed within 0.13 meV per atom in nine of ten, but about one magnetic run in fifty ended in another state."}}, "run_times": {"relaxation_and_ground_state": ["The learned potential PET-MAD, first guess at the structure, which DFT may not use (20 atoms): 18 s on 4 vCPUs (AMD EPYC).", "Our DFT code, r²SCAN+rVV10 single point, 2 runs (20 atoms, 16 k-points, spin-polarised): 11 to 17 s each on 16 vCPUs (Intel Xeon).", "Our DFT code, r²SCAN+rVV10 single point (20 atoms, 16 k-points): 12 s on 4 vCPUs (Intel Xeon).", "Our DFT code, r²SCAN+rVV10 relaxation, 4 runs (20 atoms): from 10 s (16 k-points, 3 steps) to 21 s (80 k-points, 2 steps) on 16 vCPUs, summing to 59 s.", "Our DFT code, r²SCAN+rVV10 single point with band energies, 3 runs (20 atoms, 16 k-points): from 8 s (bands at 15 k-points) to 25 s (bands at 65 k-points) on 16 vCPUs (Intel Xeon), summing to 48 s.", "Our DFT code, r²SCAN+rVV10+SOC single point with band energies, 2 runs (20 atoms, 16 k-points): 14 s (with a search for the band edges over many further k-points) and 34 s (bands at 13 k-points) on 16 vCPUs.", "Together these used 51 vCPU-minutes."]}}